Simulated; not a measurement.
{"formula": "CsRbSnSe2S", "space_group": "C2/m", "property": "relaxed structure and formation energy", "method": {"name": "r²SCAN+rVV10", "program": "dft"}, "notes": ["A learned potential took the relaxation's first steps, and DFT finished it. No distortion of lower symmetry was looked for, except any that an order of spins or orbitals brings, so the crystal may be unstable against one.", "The values with spin–orbit coupling rest on a further run, with no atom moved. All the others leave it out.", "The hull is built from a list of measured and predicted phases of these elements, in the same method. Most of those were relaxed by a learned potential and then loosely by DFT, which in a few left the potential's cell as it was.", "A label such as Se1 counts that element's sites, in the structure's order.", "Our list of phases has no other structure of this formula, so none was compared.", "The gap in r²SCAN+rVV10 is typically 20 to 30% too narrow, by our tests."], "values": {"formation_energy_eV_per_atom": -1.109, "energy_above_hull_meV_per_atom": 0, "cohesive_energy_eV_per_atom": 3.37, "band_gap_eV": 2.35, "gap_is_direct": false, "least_direct_gap_eV": 2.36, "density_g_per_cm3": 4.01, "volume_Å3_per_atom": 36.33, "magnetic_order": "none", "formation_energy_with_spin_orbit_eV_per_atom": -1.107, "band_gap_with_spin_orbit_eV": 2.3, "least_direct_gap_with_spin_orbit_eV": 2.36, "dimensions_of_bonding": 3, "is_polar": false, "nearest_neighbours_Å": {"Sn–Se": 2.46, "Sn–S": 2.49, "Rb–Se": 3.33, "Cs–Se": 3.61}, "neighbours": {"Cs": "5 Se (1 at 3.61, 1 at 3.66 and 3 at 3.67 Å) and 2 S at 3.96 Å [distorted CsSe₅S₂ pentagonal bipyramid; 2 more S at 4.67 Å]", "Rb": "5 Se at 3.33 to 3.66 Å and 2 S at 3.61 Å [distorted RbSe₅S₂ pentagonal bipyramid]", "Sn": "2 Se at 2.46 Å and 2 S at 2.49 Å [SnSe₂S₂ tetrahedron, angles 94 to 119°]", "Se1": "1 Sn at 2.46 Å, 3 Rb (1 at 3.50 and 2 at 3.66 Å) and 2 Cs at 3.61 and 3.67 Å", "Se2": "1 Sn at 2.46 Å, 2 Rb at 3.33 and 3.46 Å and 3 Cs (1 at 3.66 and 2 at 3.67 Å)", "S": "2 Sn at 2.49 Å (86° apart), 2 Rb at 3.61 Å and 2 Cs at 3.96 Å"}, "shortest_distances_of_other_pairs_Å": {"Sn–Sn": 3.39}, "lowest_mixture_of_other_formulas": [{"formula": "CsRbSnSe3", "space_group": "C2/m", "share_of_atoms": 0.667, "formation_energy_eV_per_atom": -1.089, "structure_is_from": "OQMD"}, {"formula": "CsRbSnS3", "space_group": "C2/m", "share_of_atoms": 0.333, "formation_energy_eV_per_atom": -1.143, "structure_is_from": "OQMD"}], "energy_above_that_mixture_meV_per_atom": -1}, "structure": {"cell": {"a": 14.532, "b": 7.228, "c": 10.459, "beta": 127.46}, "sites": [["Cs", "4i", 0.2021, 0, 0.8255], ["Rb", "4i", 0.4176, 0, 0.645], ["Sn", "4i", 0.1237, 0, 0.1922], ["Se", "4i", 0.1157, 0, 0.4208], ["Se", "4i", 0.3144, 0, 0.2473], ["S", "4g", 0, 0.2517, 0]], "relaxed_in": "r²SCAN+rVV10", "before_relaxation": {"source": "a calculated one from the Open Quantum Materials Database", "space_group": "C2/m", "cell": {"a": 14.941, "b": 7.385, "c": 10.716, "beta": 126.87}, "sites": [["Cs", "4i", 0.1923, 0, 0.8174], ["Rb", "4i", 0.412, 0, 0.6269], ["Sn", "4i", 0.1208, 0, 0.1857], ["Se", "4i", 0.1163, 0, 0.4148], ["Se", "4i", 0.307, 0, 0.2343], ["S", "4g", 0, 0.248, 0]]}}, "notes_on_the_results": {"notes": ["Through its 2 Se and 2 S, Sn shares an edge with 1 Sn. That count leaves out Cs and Rb.", "The formation energy is relative to bcc Cs, bcc Rb, grey Sn, trigonal Se and orthorhombic S₈.", "No moments survive from a start with parallel spins.", "The band gap is indirect, from the zone-boundary point k = (0, 0, 0.5) to Γ. The least direct gap lies at Γ. Here k is in the reciprocal axes of the conventional cell."], "on_the_method": {"known_error": "On compounds with a large volume per atom in our tests, it missed measured formation enthalpies by 0.06 eV per atom and volumes by 1.7% on average. Its competing phases and elements may have used any of our builds. Put on one zero, their energies agreed within 0.13 meV per atom in nine of ten, but about one magnetic run in fifty ended in another state."}}, "run_times": {"relaxation_and_ground_state": ["The learned potential PET-MAD, first guess at the structure, which DFT may not use (12 atoms): 16 s on 4 vCPUs (AMD EPYC).", "r²SCAN+rVV10 single point, 2 runs (12 atoms): 14 s (18 k-points) and 21 s (24 k-points, spin-polarised) on 4 vCPUs (Intel Xeon).", "r²SCAN+rVV10 relaxation, 2 runs (12 atoms): 8 s (96 k-points, 2 steps) and 12 s (24 k-points, 7 steps) on 16 vCPUs (AMD EPYC).", "r²SCAN+rVV10 single point with band energies, 2 runs (12 atoms, 24 k-points): 11 s (bands at 27 k-points) and 14 s (bands at 72 k-points) on 16 vCPUs.", "r²SCAN+rVV10 single point with band energies (12 atoms, 24 k-points, bands at 11 k-points): 22 s on 4 vCPUs (Intel Xeon).", "r²SCAN+rVV10+SOC single point with band energies (12 atoms, 18 k-points, bands at 10 k-points): 10 s on 16 vCPUs (AMD EPYC).", "Together these used 20 vCPU-minutes."]}}